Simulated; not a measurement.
{"formula": "AgAl", "space_group": "R-3m", "property": "Bader charges", "method": {"name": "r²SCAN, with Bader's analysis of the density", "program": "our DFT code", "known_error": "In our tests on over 100 crystals, our DFT code's and VASP's mean charges of an element differed by 0.01 e in the median, and by about 0.3 e at most, in perchlorates, where our DFT code's match a calculation with all the electrons."}, "notes": ["A Bader charge is not an oxidation state: in a salt it's usually smaller, and in an alloy it also counts how the atoms share the space.", "Our own script averages the atoms' charges, and gives any maximum of the density on a bond between two like atoms of a non-metal or metalloid to those atoms.", "Electrons between the atoms, as in an electride, count as an atom's unless the density has a maximum there.", "The remaining notes are on the crystal's structure and ground state.", "A real form can lie above another if it is made at high pressure or temperature. DFT can also misrank two forms, as r²SCAN puts rutile above anatase, and hcp Co above bcc."], "structure": {"cell": {"a": 2.927, "c": 26.747}, "sites": [["Ag", "6c", 0, 0, 0.1223], ["Al", "6c", 0, 0, 0.3748]], "relaxed_in": "r²SCAN", "starting_structure": "a calculated one from the Alexandria database"}, "values": {"mean_charges_e": {"Ag": -0.43, "Al": 0.43}, "mean_basin_volumes_Å3": {"Ag": 18.8, "Al": 14.3}}, "ground_state": {"method": "r²SCAN", "program": "our DFT code", "energy_above_hull_meV_per_atom": 18, "magnetic_order": "none"}, "notes_on_the_results": {"notes": ["The remaining notes are on the crystal's structure and ground state.", "Another structure of this formula, one from Alexandria in space group Pmmn, lies 18 meV per atom below the crystal."]}, "run_times": {"this_property": ["Our DFT code, r²SCAN single point with Bader charges (4 atoms, 3,456 k-points): 10 s on 4 vCPUs (Intel Xeon)."]}}